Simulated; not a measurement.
{"formula": "SrInAs", "space_group": "Pnma", "property": "Raman spectrum", "method": {"name": "harmonic modes at Γ, from force constants by displacements in r²SCAN+rVV10", "program": "The DFT code, with our own scripts for the modes and their symmetries", "known_error": "In our tests on 8 metals, half of 23 measured Raman lines were met within 2.1%, but three were 13 to 15% off."}, "notes": ["Only a few kinds of bond are examined in naming a mode's motion, so it may also stretch others.", "The lines' areas aren't calculated.", "The k-points can move a metal's low modes far: in our tests a denser mesh raised one by half in one metal, and made a large imaginary one real in another."], "caution": "Some of these results are doubtful; see the notes after them.", "values": {"lines_allowed_by_symmetry": 18, "strongest_line_cm-1": null, "strongest_line_percent_of_area": null, "strongest_line_efficiency_1e-9_per_cm_per_sr": null, "total_efficiency_1e-9_per_cm_per_sr": null, "lines": [{"frequency_cm-1": 45, "symmetry": "B1g", "kinetic_energy_and_motion": "As 62%, Sr 38%"}, {"frequency_cm-1": 60, "symmetry": "Ag", "kinetic_energy_and_motion": "Sr 38%, In 32%, As 30%"}, {"frequency_cm-1": 82, "symmetry": "B2g", "kinetic_energy_and_motion": "In 66%, Sr 25%"}, {"frequency_cm-1": 83, "symmetry": "Ag", "kinetic_energy_and_motion": "In 50%, Sr 42%"}, {"frequency_cm-1": 83, "symmetry": "B3g", "kinetic_energy_and_motion": "As 79%, Sr 21%"}, {"frequency_cm-1": 96, "symmetry": "Ag", "kinetic_energy_and_motion": "Sr 88%"}, {"frequency_cm-1": 101, "symmetry": "B3g", "kinetic_energy_and_motion": "Sr 79%, As 21%"}, {"frequency_cm-1": 105, "symmetry": "B2g", "kinetic_energy_and_motion": "Sr 71%, In 19%"}, {"frequency_cm-1": 118, "symmetry": "B2g", "kinetic_energy_and_motion": "In 53%, As 29%, Sr 19%"}, {"frequency_cm-1": 121, "symmetry": "B1g", "kinetic_energy_and_motion": "Sr 59%, As 38%"}, {"frequency_cm-1": 128, "symmetry": "Ag", "kinetic_energy_and_motion": "As 48%, Sr 27%, In 25%"}, {"frequency_cm-1": 134, "symmetry": "B2g", "kinetic_energy_and_motion": "Sr 80%"}, {"frequency_cm-1": 152, "symmetry": "Ag", "kinetic_energy_and_motion": "In 66%, As 32%; stretches In–As"}, {"frequency_cm-1": 162, "symmetry": "B2g", "kinetic_energy_and_motion": "As 72%, In 24%; stretches In–As"}, {"frequency_cm-1": 180, "symmetry": "B1g", "kinetic_energy_and_motion": "In 96%"}, {"frequency_cm-1": 185, "symmetry": "B3g", "kinetic_energy_and_motion": "In 100%"}, {"frequency_cm-1": 207, "symmetry": "Ag", "kinetic_energy_and_motion": "As 71%, In 25%; stretches In–As"}, {"frequency_cm-1": 208, "symmetry": "B2g", "kinetic_energy_and_motion": "As 72%, In 27%; stretches In–As"}], "optical_modes_by_where_symmetry_allows_them": {"Raman": "6Ag + 3B1g + 6B2g + 3B3g", "infrared": "5B1u + 2B2u + 5B3u", "neither Raman nor infrared": "3Au"}}, "structure": {"cell": {"a": 7.636, "b": 4.829, "c": 9.417}, "sites": [["Sr", "4c", 0.134, 0.25, 0.1635], ["In", "4c", 0.4894, 0.25, 0.9233], ["As", "4c", 0.1481, 0.25, 0.8291]], "relaxed_in": "r²SCAN+rVV10", "starting_structure": "a calculated one from the Alexandria database"}, "ground_state": {"method": "r²SCAN+rVV10", "program": "dft", "energy_above_hull_meV_per_atom": 13, "magnetic_order": "none"}, "notes_on_the_results": {"notes": ["In r²SCAN+rVV10 the crystal has no gap, so any laser would be in resonance.", "The lowest frequency is too near zero to tell whether the crystal would distort, since for such a vibration a real one under 20 cm⁻¹ can't be told from an imaginary one.", "A separate calculation of its harmonic spectrum, by frozen waves, found no imaginary mode at its own wavevectors."]}, "run_times": {"this_property": ["r²SCAN+rVV10 finite-difference Γ-point phonons with their ground state (12 atoms, 240 k-points): 5.6 min on 16 vCPUs (AMD EPYC)."]}}